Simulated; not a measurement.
{"material": "amorphous Ge₀.₆Al₀.₄O₁.₃₁N₀.₃₃ on 4H-SiC", "family": "amorphous insulators on GaN and silicon carbide", "design": {"channel": "4H-SiC", "host": "Ge", "guest": "Al", "share": 0.4, "nitrogen": 0.2}, "what": "one periodic stack of amorphous Ge₀.₆Al₀.₄O₁.₃₁N₀.₃₃ and 4H-SiC(0001), with two interfaces", "formula": "Al17C120Ge26H24N17O64Si120", "method": "Quenched from the melt with the learned potential PET-MAD, and partly relaxed in r²SCAN with the channel's inner planes held. The barriers use this stack's line-up, HSE06 edges for the channel, and dielectric-dependent PBE0 edges for the vibrating glass. The channel is two mirrored halves, whose backs are capped with hydrogen and face each other across a gap.", "check_against_measurements": {"summary": "Barriers for holes were compared with 18 photoemission values from three groups, mostly of simple oxides on GaN. A change of insulator within one group's values was 0.63 eV off, against 1.03 eV for predicting no change, but among the metal oxides alone it was hardly better than predicting no change. Barriers for electrons failed the same check (1.6 eV off, no better than no change), and oxynitrides, the interface's own dipole and the other properties are unchecked.", "properties": {"barrier for holes": {"bar": "missed, with an error in a change of 0.63 eV, where 0.5 was allowed and predicting no change gives 1.03", "least_change_taken_as_resolved": "0.65 eV"}}, "failed": {"barrier for electrons": "an error in a change of 1.63 eV, against a bar of 0.50 and 1.60 for predicting no change"}}, "known_limit": "Against 12 measured cases on GaN and SiC, ten of this method's conduction edges were within about 0.8 eV, as often high as low. MgO's was about 3 eV too low, and that of an oxide of Al and Ti 1.5 eV too high. So a change in the barrier for electrons between insulators was no better than predicting none.", "caveats": ["By our own rule, a cell is partly crystallised if its cations' strongest Bragg peak is over half a perfect crystal's. Glassy ones have 0.15 to 0.4 of it, and some lie between.", "The hybrid's gaps of these glasses can miss those of real films by about 2 eV either way. Silica's is 9.9 eV against a measured 8.9 (Afanas'ev and Stesmans, 2000), and MgO's barriers on GaN are 2.3 eV for holes and 0.1 for electrons, against a measured 1.2 and 2.8 (Supardan and colleagues, 2019)."], "quench_ps": 13.8, "partly_crystallised": false, "strongest_bragg_peak_of_the_cations": 0.212, "barriers_ev": {"electrons": 0.493, "holes": 1.883}, "r2scan_gap_at_one_k_point_ev": 2.192, "largest_force_left_ev_angstrom": 0.263, "structure_from_learned_potential": {"lattice_angstrom": [[9.228, 5.328, 0.0], [-9.228, 5.328, 0.0], [0.0, 0.0, 47.103]], "sites_fractional": [["Si", 0.0084, 0.502, 0.583], ["Si", 0.1703, 0.835, 0.5821], ["Si", 0.0032, 0.0033, 0.582], ["Si", 0.164, 0.3302, 0.5818], ["Si", 0.3342, 0.6698, 0.5812], ["Si", 0.3342, 0.1677, 0.5806], ["Si", 0.4989, 0.5035, 0.5819], ["Si", 0.6643, 0.8348, 0.5818], ["Si", 0.5011, 0.0045, 0.5795], ["Si", 0.6705, 0.3442, 0.5813], ["Si", 0.8386, 0.6764, 0.5815], ["Si", 0.8296, 0.1709, 0.5837], ["C", 0.1692, 0.6691, 0.5681], ["C", 0.3335, 0.0016, 0.5672], ["C", 0.167, 0.1666, 0.5676], ["C", 0.3319, 0.5007, 0.5687], ["C", 0.5009, 0.8363, 0.5675], ["C", 0.5011, 0.3382, 0.5683], ["C", 0.6672, 0.6694, 0.568], ["C", 0.8338, 0.0027, 0.5702], ["C", 0.6679, 0.1744, 0.5681], ["C", 0.8405, 0.5076, 0.5692], ["C", 0.0038, 0.8385, 0.5685], ["C", 0.9988, 0.3325, 0.5686], ["Si", 0.1669, 0.6669, 0.5284], ["Si", 0.333, 0.9999, 0.5279], ["Si", 0.1663, 0.1662, 0.5281], ["Si", 0.333, 0.4999, 0.5286], ["Si", 0.5, 0.8334, 0.528], ["Si", 0.5002, 0.3344, 0.5284], ["Si", 0.6666, 0.667, 0.5284], ["Si", 0.8335, 0.0007, 0.5291], ["Si", 0.6673, 0.1686, 0.5284], ["Si", 0.835, 0.5013, 0.5288], ["Si", 0.0006, 0.8343, 0.5285], ["Si", 0.9994, 0.333, 0.5288], ["C", 0.1667, 0.5, 0.5151], ["C", 0.3333, 0.8333, 0.5151], ["C", 0.1667, 1.0, 0.5151], ["C", 0.3333, 0.3333, 0.5151], ["C", 0.5, 0.6667, 0.5151], ["C", 0.5, 0.1667, 0.5151], ["C", 0.6667, 0.5, 0.5151], ["C", 0.8333, 0.8333, 0.5151], ["C", 0.6667, 1.0, 0.5151], ["C", 0.8333, 0.3333, 0.5151], ["C", 0.0, 0.6667, 0.5151], ["C", 0.0, 0.1667, 0.5151], ["Si", 0.1667, 0.5, 0.4749], ["Si", 0.3333, 0.8333, 0.4749], ["Si", 0.1667, 1.0, 0.4749], ["Si", 0.3333, 0.3333, 0.4749], ["Si", 0.5, 0.6667, 0.4749], ["Si", 0.5, 0.1667, 0.4749], ["Si", 0.6667, 0.5, 0.4749], ["Si", 0.8333, 0.8333, 0.4749], ["Si", 0.6667, 1.0, 0.4749], ["Si", 0.8333, 0.3333, 0.4749], ["Si", 0.0, 0.6667, 0.4749], ["Si", 0.0, 0.1667, 0.4749], ["C", 0.1667, 0.6667, 0.4615], ["C", 0.3333, 0.0, 0.4615], ["C", 0.1667, 0.1667, 0.4615], ["C", 0.3333, 0.5, 0.4615], ["C", 0.5, 0.8333, 0.4615], ["C", 0.5, 0.3333, 0.4615], ["C", 0.6667, 0.6667, 0.4615], ["C", 0.8333, 0.0, 0.4615], ["C", 0.6667, 0.1667, 0.4615], ["C", 0.8333, 0.5, 0.4615], ["C", 0.0, 0.8333, 0.4615], ["C", 0.0, 0.3333, 0.4615], ["Si", 0.1667, 0.6667, 0.4214], ["Si", 0.3333, 0.0, 0.4214], ["Si", 0.1667, 0.1667, 0.4214], ["Si", 0.3333, 0.5, 0.4214], ["Si", 0.5, 0.8333, 0.4214], ["Si", 0.5, 0.3333, 0.4214], ["Si", 0.6667, 0.6667, 0.4214], ["Si", 0.8333, 0.0, 0.4214], ["Si", 0.6667, 0.1667, 0.4214], ["Si", 0.8333, 0.5, 0.4214], ["Si", 0.0, 0.8333, 0.4214], ["Si", 0.0, 0.3333, 0.4214], ["C", 1.0, 0.5, 0.4082], ["C", 0.1667, 0.8333, 0.4082], ["C", 0.0, 0.0, 0.4082], ["C", 0.1667, 0.3333, 0.4082], ["C", 0.3333, 0.6667, 0.4082], ["C", 0.3333, 0.1667, 0.4082], ["C", 0.5, 0.5, 0.4082], ["C", 0.6667, 0.8333, 0.4082], ["C", 0.5, 1.0, 0.4082], ["C", 0.6667, 0.3333, 0.4082], ["C", 0.8333, 0.6667, 0.4082], ["C", 0.8333, 0.1667, 0.4082], ["Si", 1.0, 0.5, 0.368], ["Si", 0.1667, 0.8333, 0.368], ["Si", 0.0, 0.0, 0.368], ["Si", 0.1667, 0.3333, 0.368], ["Si", 0.3333, 0.6667, 0.368], ["Si", 0.3333, 0.1667, 0.368], ["Si", 0.5, 0.5, 0.368], ["Si", 0.6667, 0.8333, 0.368], ["Si", 0.5, 1.0, 0.368], ["Si", 0.6667, 0.3333, 0.368], ["Si", 0.8333, 0.6667, 0.368], ["Si", 0.8333, 0.1667, 0.368], ["C", 0.1667, 0.6667, 0.3546], ["C", 0.3333, 0.0, 0.3546], ["C", 0.1667, 0.1667, 0.3546], ["C", 0.3333, 0.5, 0.3546], ["C", 0.5, 0.8333, 0.3546], ["C", 0.5, 0.3333, 0.3546], ["C", 0.6667, 0.6667, 0.3546], ["C", 0.8333, 0.0, 0.3546], ["C", 0.6667, 0.1667, 0.3546], ["C", 0.8333, 0.5, 0.3546], ["C", 0.0, 0.8333, 0.3546], ["C", 0.0, 0.3333, 0.3546], ["H", 0.1667, 0.6667, 0.3319], ["H", 0.3333, 0.0, 0.3319], ["H", 0.1667, 0.1667, 0.3319], ["H", 0.3333, 0.5, 0.3319], ["H", 0.5, 0.8333, 0.3319], ["H", 0.5, 0.3333, 0.3319], ["H", 0.6667, 0.6667, 0.3319], ["H", 0.8333, 0.0, 0.3319], ["H", 0.6667, 0.1667, 0.3319], ["H", 0.8333, 0.5, 0.3319], ["H", 0.0, 0.8333, 0.3319], ["H", 0.0, 0.3333, 0.3319], ["Si", 0.0019, 0.4993, 0.9997], ["Si", 0.1707, 0.8329, 0.9995], ["Si", 0.9999, 0.0001, 0.0012], ["Si", 0.1644, 0.3357, 0.0015], ["Si", 0.3317, 0.6676, 0.0015], ["Si", 0.3294, 0.1645, 0.0009], ["Si", 0.4954, 0.4962, 0.0004], ["Si", 0.6627, 0.8306, 0.9965], ["Si", 0.5021, 0.002, 0.999], ["Si", 0.6614, 0.3335, 0.9994], ["Si", 0.8316, 0.6719, 0.0021], ["Si", 0.8395, 0.1676, 0.9986], ["C", 0.1658, 0.6667, 0.0138], ["C", 0.3347, 0.0005, 0.0132], ["C", 0.1652, 0.1684, 0.0138], ["C", 0.3323, 0.5002, 0.014], ["C", 0.5012, 0.8345, 0.0124], ["C", 0.4972, 0.331, 0.0133], ["C", 0.6626, 0.6669, 0.0127], ["C", 0.8299, 0.9962, 0.0122], ["C", 0.6703, 0.1703, 0.0114], ["C", 0.831, 0.501, 0.0124], ["C", 0.0025, 0.8342, 0.0132], ["C", 0.9996, 0.3334, 0.014], ["Si", 0.1665, 0.6669, 0.0536], ["Si", 0.3337, 0.9998, 0.0534], ["Si", 0.1663, 0.1671, 0.0539], ["Si", 0.333, 0.5, 0.054], ["Si", 0.5009, 0.8339, 0.053], ["Si", 0.4998, 0.3328, 0.0537], ["Si", 0.6657, 0.6674, 0.0533], ["Si", 0.8319, 0.9989, 0.0529], ["Si", 0.6676, 0.1676, 0.0527], ["Si", 0.8327, 0.4998, 0.0533], ["Si", 0.0007, 0.8334, 0.0537], ["Si", 0.9998, 0.3332, 0.0538], ["C", 0.1667, 0.5, 0.0667], ["C", 0.3333, 0.8333, 0.0667], ["C", 0.1667, 1.0, 0.0667], ["C", 0.3333, 0.3333, 0.0667], ["C", 0.5, 0.6667, 0.0667], ["C", 0.5, 0.1667, 0.0667], ["C", 0.6667, 0.5, 0.0667], ["C", 0.8333, 0.8333, 0.0667], ["C", 0.6667, 1.0, 0.0667], ["C", 0.8333, 0.3333, 0.0667], ["C", 0.0, 0.6667, 0.0667], ["C", 0.0, 0.1667, 0.0667], ["Si", 0.1667, 0.5, 0.1069], ["Si", 0.3333, 0.8333, 0.1069], ["Si", 0.1667, 1.0, 0.1069], ["Si", 0.3333, 0.3333, 0.1069], ["Si", 0.5, 0.6667, 0.1069], ["Si", 0.5, 0.1667, 0.1069], ["Si", 0.6667, 0.5, 0.1069], ["Si", 0.8333, 0.8333, 0.1069], ["Si", 0.6667, 1.0, 0.1069], ["Si", 0.8333, 0.3333, 0.1069], ["Si", 0.0, 0.6667, 0.1069], ["Si", 0.0, 0.1667, 0.1069], ["C", 0.1667, 0.6667, 0.1203], ["C", 0.3333, 0.0, 0.1203], ["C", 0.1667, 0.1667, 0.1203], ["C", 0.3333, 0.5, 0.1203], ["C", 0.5, 0.8333, 0.1203], ["C", 0.5, 0.3333, 0.1203], ["C", 0.6667, 0.6667, 0.1203], ["C", 0.8333, 0.0, 0.1203], ["C", 0.6667, 0.1667, 0.1203], ["C", 0.8333, 0.5, 0.1203], ["C", 0.0, 0.8333, 0.1203], ["C", 0.0, 0.3333, 0.1203], ["Si", 0.1667, 0.6667, 0.1604], ["Si", 0.3333, 0.0, 0.1604], ["Si", 0.1667, 0.1667, 0.1604], ["Si", 0.3333, 0.5, 0.1604], ["Si", 0.5, 0.8333, 0.1604], ["Si", 0.5, 0.3333, 0.1604], ["Si", 0.6667, 0.6667, 0.1604], ["Si", 0.8333, 0.0, 0.1604], ["Si", 0.6667, 0.1667, 0.1604], ["Si", 0.8333, 0.5, 0.1604], ["Si", 0.0, 0.8333, 0.1604], ["Si", 0.0, 0.3333, 0.1604], ["C", 1.0, 0.5, 0.1736], ["C", 0.1667, 0.8333, 0.1736], ["C", 0.0, 0.0, 0.1736], ["C", 0.1667, 0.3333, 0.1736], ["C", 0.3333, 0.6667, 0.1736], ["C", 0.3333, 0.1667, 0.1736], ["C", 0.5, 0.5, 0.1736], ["C", 0.6667, 0.8333, 0.1736], ["C", 0.5, 1.0, 0.1736], ["C", 0.6667, 0.3333, 0.1736], ["C", 0.8333, 0.6667, 0.1736], ["C", 0.8333, 0.1667, 0.1736], ["Si", 1.0, 0.5, 0.2138], ["Si", 0.1667, 0.8333, 0.2138], ["Si", 0.0, 0.0, 0.2138], ["Si", 0.1667, 0.3333, 0.2138], ["Si", 0.3333, 0.6667, 0.2138], ["Si", 0.3333, 0.1667, 0.2138], ["Si", 0.5, 0.5, 0.2138], ["Si", 0.6667, 0.8333, 0.2138], ["Si", 0.5, 1.0, 0.2138], ["Si", 0.6667, 0.3333, 0.2138], ["Si", 0.8333, 0.6667, 0.2138], ["Si", 0.8333, 0.1667, 0.2138], ["C", 0.1667, 0.6667, 0.2272], ["C", 0.3333, 0.0, 0.2272], ["C", 0.1667, 0.1667, 0.2272], ["C", 0.3333, 0.5, 0.2272], ["C", 0.5, 0.8333, 0.2272], ["C", 0.5, 0.3333, 0.2272], ["C", 0.6667, 0.6667, 0.2272], ["C", 0.8333, 0.0, 0.2272], ["C", 0.6667, 0.1667, 0.2272], ["C", 0.8333, 0.5, 0.2272], ["C", 0.0, 0.8333, 0.2272], ["C", 0.0, 0.3333, 0.2272], ["H", 0.1667, 0.6667, 0.2499], ["H", 0.3333, 0.0, 0.2499], ["H", 0.1667, 0.1667, 0.2499], ["H", 0.3333, 0.5, 0.2499], ["H", 0.5, 0.8333, 0.2499], ["H", 0.5, 0.3333, 0.2499], ["H", 0.6667, 0.6667, 0.2499], ["H", 0.8333, 0.0, 0.2499], ["H", 0.6667, 0.1667, 0.2499], ["H", 0.8333, 0.5, 0.2499], ["H", 0.0, 0.8333, 0.2499], ["H", 0.0, 0.3333, 0.2499], ["O", 0.6647, 0.586, 0.7288], ["Ge", 0.8196, 0.4804, 0.789], ["O", 0.6962, 0.3757, 0.7035], ["Al", 0.1703, 0.8009, 0.6528], ["N", 0.1884, 0.9484, 0.9158], ["N", 0.1544, 0.9821, 0.8883], ["Ge", 0.6762, 0.5248, 0.6324], ["Al", 0.5185, 0.3756, 0.9387], ["N", 0.421, 0.386, 0.6917], ["Ge", 0.3105, 0.196, 0.6985], ["Ge", 0.9188, 0.8437, 0.6428], ["N", 0.6551, 0.8238, 0.9582], ["Al", 0.8347, 0.5126, 0.9553], ["Al", 0.3264, 0.0426, 0.7437], ["N", 0.9885, 0.4933, 0.9643], ["O", 0.6743, 0.8434, 0.715], ["O", 0.9702, 0.3266, 0.9133], ["Al", 0.588, 0.9434, 0.9391], ["Ge", 0.7891, 0.2266, 0.8943], ["Ge", 0.7472, 0.9576, 0.8604], ["N", 0.3279, 0.1635, 0.6167], ["O", 0.6549, 0.549, 0.9192], ["O", 0.7055, 0.0785, 0.9161], ["Al", 0.3366, 0.6811, 0.8997], ["O", 0.1714, 0.6615, 0.9127], ["Ge", 0.4622, 0.2992, 0.7874], ["O", 0.6172, 0.7969, 0.8795], ["N", 0.923, 0.8579, 0.7446], ["O", 0.6458, 0.8258, 0.6166], ["Ge", 0.3376, 0.512, 0.951], ["O", 0.9825, 0.2518, 0.768], ["Ge", 0.0274, 0.0276, 0.7286], ["O", 0.2048, 0.5339, 0.7746], ["Al", 0.7409, 0.2034, 0.6493], ["O", 0.8232, 0.6691, 0.9657], ["O", 0.0164, 0.0055, 0.6183], ["O", 0.7001, 0.5773, 0.6678], ["O", 0.1519, 0.6462, 0.667], ["O", 0.3361, 0.6786, 0.863], ["O", 0.2617, 0.3079, 0.8672], ["O", 0.4238, 0.8463, 0.9193], ["O", 0.1926, 0.1364, 0.6697], ["O", 0.4526, 0.1592, 0.7685], ["O", 0.9098, 0.9563, 0.8584], ["O", 0.9646, 0.3898, 0.7132], ["Ge", 0.7269, 0.7567, 0.7428], ["Ge", 0.489, 0.7716, 0.7029], ["Al", 0.2546, 0.8342, 0.9311], ["O", 0.4341, 0.8904, 0.7103], ["O", 0.7308, 0.3462, 0.8846], ["O", 0.8665, 0.167, 0.9646], ["Ge", 0.8542, 0.4516, 0.7239], ["O", 0.657, 0.3611, 0.9628], ["Al", 0.1813, 0.1781, 0.6347], ["O", 0.3212, 0.1644, 0.9658], ["N", 0.6298, 0.8771, 0.8284], ["O", 0.6742, 0.3712, 0.6161], ["O", 0.039, 0.5055, 0.6163], ["O", 0.9252, 0.4263, 0.8082], ["O", 0.346, 0.6707, 0.616], ["N", 0.5091, 0.5189, 0.6193], ["Al", 0.7762, 0.527, 0.8928], ["Ge", 0.7319, 0.7289, 0.9387], ["O", 0.204, 0.8674, 0.7542], ["O", 0.8805, 0.3667, 0.6606], ["Ge", 0.0199, 0.7567, 0.7528], ["O", 0.0377, 0.8353, 0.6653], ["N", 0.6416, 0.7499, 0.7765], ["O", 0.5, 0.0101, 0.6137], ["O", 0.3328, 0.5285, 0.9151], ["Al", 0.2958, 0.4608, 0.694], ["O", 0.7975, 0.1417, 0.8628], ["Ge", 0.0612, 0.4732, 0.6534], ["O", 0.3913, 0.6095, 0.7214], ["Ge", 0.5683, 0.5801, 0.7961], ["N", 0.9402, 0.1092, 0.7118], ["N", 0.2128, 0.119, 0.7317], ["O", 0.1781, 0.4122, 0.6655], ["Ge", 0.4985, 0.7146, 0.8484], ["N", 0.4774, 0.483, 0.964], ["O", 0.343, 0.9518, 0.6616], ["Al", 0.0088, 0.2816, 0.7316], ["N", 0.6735, 0.0518, 0.6754], ["O", 0.5648, 0.1946, 0.6577], ["O", 0.5116, 0.0034, 0.9649], ["O", 0.8658, 0.6778, 0.8711], ["O", 0.0112, 0.0044, 0.9664], ["Ge", 0.1635, 0.0493, 0.9445], ["N", 0.4569, 0.5549, 0.8273], ["Ge", 0.0582, 0.3918, 0.7931], ["Ge", 0.6102, 0.475, 0.6982], ["O", 0.3228, 0.6545, 0.9665], ["O", 0.4672, 0.6755, 0.6701], ["O", 0.8086, 0.1711, 0.6173], ["O", 0.8674, 0.8497, 0.916], ["O", 0.1571, 0.3036, 0.6154], ["O", 0.3306, 0.2473, 0.8134], ["O", 0.7845, 0.3823, 0.7576], ["O", 0.4196, 0.1163, 0.7094], ["Ge", 0.419, 0.0864, 0.6347], ["O", 0.4115, 0.2647, 0.9124], ["O", 0.1975, 0.3677, 0.7258], ["O", 0.1656, 0.3513, 0.9647], ["O", 0.1838, 0.8405, 0.965], ["N", 0.6398, 0.4521, 0.7988], ["O", 0.4273, 0.446, 0.7705], ["Ge", 0.2943, 0.3686, 0.8335], ["O", 0.9304, 0.6682, 0.784], ["O", 0.1204, 0.1685, 0.9226], ["N", 0.8347, 0.6877, 0.6181], ["O", 0.817, 0.895, 0.6633], ["O", 0.1754, 0.8338, 0.6159], ["O", 0.8917, 0.5464, 0.9203], ["Al", 0.2505, 0.191, 0.8932], ["Ge", 0.793, 0.0013, 0.6887], ["Al", 0.5017, 0.0432, 0.6865], ["O", 0.129, 0.3475, 0.8221], ["Al", 0.0102, 0.227, 0.9409], ["O", 0.9649, 0.6403, 0.7237], ["Ge", 0.6854, 0.9389, 0.7922], ["Al", 0.3065, 0.4929, 0.7521], ["Ge", 0.9572, 0.8595, 0.8827], ["Ge", 0.4948, 0.6751, 0.633], ["Al", 0.0295, 0.5069, 0.9268]]}, "structure_after_r2scan": {"lattice_angstrom": [[9.228, 5.328, 0.0], [-9.228, 5.328, 0.0], [0.0, 0.0, 47.103]], "sites_fractional": [["Si", 0.0059, 0.4986, 0.5832], ["Si", 0.167, 0.8319, 0.5825], ["Si", 0.0003, 0.9999, 0.5818], ["Si", 0.1636, 0.3281, 0.5821], ["Si", 0.3327, 0.6668, 0.5813], ["Si", 0.3336, 0.1652, 0.5809], ["Si", 0.4984, 0.5003, 0.5816], ["Si", 0.6628, 0.8321, 0.5817], ["Si", 0.4994, 0.0002, 0.5796], ["Si", 0.6688, 0.3395, 0.5812], ["Si", 0.8367, 0.6718, 0.5817], ["Si", 0.8289, 0.1688, 0.5842], ["C", 0.1672, 0.6669, 0.5687], ["C", 0.3317, 0.9982, 0.5677], ["C", 0.1658, 0.164, 0.568], ["C", 0.3311, 0.4982, 0.5689], ["C", 0.4994, 0.8333, 0.5676], ["C", 0.5, 0.3349, 0.5683], ["C", 0.6669, 0.6672, 0.5682], ["C", 0.8324, 0.0009, 0.5705], ["C", 0.6664, 0.1703, 0.5685], ["C", 0.8387, 0.5038, 0.5694], ["C", 0.0018, 0.8355, 0.5688], ["C", 0.9982, 0.3304, 0.5691], ["Si", 0.1668, 0.6666, 0.5286], ["Si", 0.3325, 0.9993, 0.5281], ["Si", 0.1661, 0.1657, 0.5282], ["Si", 0.3327, 0.4994, 0.5286], ["Si", 0.4997, 0.833, 0.528], ["Si", 0.5, 0.3338, 0.5283], ["Si", 0.6666, 0.6666, 0.5284], ["Si", 0.8333, 0.0004, 0.5291], ["Si", 0.6672, 0.1681, 0.5285], ["Si", 0.8348, 0.5007, 0.5288], ["Si", 0.0003, 0.8337, 0.5285], ["Si", 0.9993, 0.3326, 0.529], ["C", 0.1667, 0.5, 0.5151], ["C", 0.3333, 0.8333, 0.5151], ["C", 0.1667, 1.0, 0.5151], ["C", 0.3333, 0.3333, 0.5151], ["C", 0.5, 0.6667, 0.5151], ["C", 0.5, 0.1667, 0.5151], ["C", 0.6667, 0.5, 0.5151], ["C", 0.8333, 0.8333, 0.5151], ["C", 0.6667, 1.0, 0.5151], ["C", 0.8333, 0.3333, 0.5151], ["C", 0.0, 0.6667, 0.5151], ["C", 0.0, 0.1667, 0.5151], ["Si", 0.1667, 0.5, 0.4749], ["Si", 0.3333, 0.8333, 0.4749], ["Si", 0.1667, 1.0, 0.4749], ["Si", 0.3333, 0.3333, 0.4749], ["Si", 0.5, 0.6667, 0.4749], ["Si", 0.5, 0.1667, 0.4749], ["Si", 0.6667, 0.5, 0.4749], ["Si", 0.8333, 0.8333, 0.4749], ["Si", 0.6667, 1.0, 0.4749], ["Si", 0.8333, 0.3333, 0.4749], ["Si", 0.0, 0.6667, 0.4749], ["Si", 0.0, 0.1667, 0.4749], ["C", 0.1667, 0.6667, 0.4615], ["C", 0.3333, 0.0, 0.4615], ["C", 0.1667, 0.1667, 0.4615], ["C", 0.3333, 0.5, 0.4615], ["C", 0.5, 0.8333, 0.4615], ["C", 0.5, 0.3333, 0.4615], ["C", 0.6667, 0.6667, 0.4615], ["C", 0.8333, 0.0, 0.4615], ["C", 0.6667, 0.1667, 0.4615], ["C", 0.8333, 0.5, 0.4615], ["C", 0.0, 0.8333, 0.4615], ["C", 0.0, 0.3333, 0.4615], ["Si", 0.1667, 0.6667, 0.4214], ["Si", 0.3333, 0.0, 0.4214], ["Si", 0.1667, 0.1667, 0.4214], ["Si", 0.3333, 0.5, 0.4214], ["Si", 0.5, 0.8333, 0.4214], ["Si", 0.5, 0.3333, 0.4214], ["Si", 0.6667, 0.6667, 0.4214], ["Si", 0.8333, 0.0, 0.4214], ["Si", 0.6667, 0.1667, 0.4214], ["Si", 0.8333, 0.5, 0.4214], ["Si", 0.0, 0.8333, 0.4214], ["Si", 0.0, 0.3333, 0.4214], ["C", 1.0, 0.5, 0.4082], ["C", 0.1667, 0.8333, 0.4082], ["C", 0.0, 0.0, 0.4082], ["C", 0.1667, 0.3333, 0.4082], ["C", 0.3333, 0.6667, 0.4082], ["C", 0.3333, 0.1667, 0.4082], ["C", 0.5, 0.5, 0.4082], ["C", 0.6667, 0.8333, 0.4082], ["C", 0.5, 1.0, 0.4082], ["C", 0.6667, 0.3333, 0.4082], ["C", 0.8333, 0.6667, 0.4082], ["C", 0.8333, 0.1667, 0.4082], ["Si", 1.0, 0.5, 0.368], ["Si", 0.1667, 0.8333, 0.368], ["Si", 0.0, 0.0, 0.368], ["Si", 0.1667, 0.3333, 0.368], ["Si", 0.3333, 0.6667, 0.368], ["Si", 0.3333, 0.1667, 0.368], ["Si", 0.5, 0.5, 0.368], ["Si", 0.6667, 0.8333, 0.368], ["Si", 0.5, 1.0, 0.368], ["Si", 0.6667, 0.3333, 0.368], ["Si", 0.8333, 0.6667, 0.368], ["Si", 0.8333, 0.1667, 0.368], ["C", 0.1667, 0.6667, 0.3546], ["C", 0.3333, 0.0, 0.3546], ["C", 0.1667, 0.1667, 0.3546], ["C", 0.3333, 0.5, 0.3546], ["C", 0.5, 0.8333, 0.3546], ["C", 0.5, 0.3333, 0.3546], ["C", 0.6667, 0.6667, 0.3546], ["C", 0.8333, 0.0, 0.3546], ["C", 0.6667, 0.1667, 0.3546], ["C", 0.8333, 0.5, 0.3546], ["C", 0.0, 0.8333, 0.3546], ["C", 0.0, 0.3333, 0.3546], ["H", 0.1667, 0.6667, 0.3319], ["H", 0.3333, 0.0, 0.3319], ["H", 0.1667, 0.1667, 0.3319], ["H", 0.3333, 0.5, 0.3319], ["H", 0.5, 0.8333, 0.3319], ["H", 0.5, 0.3333, 0.3319], ["H", 0.6667, 0.6667, 0.3319], ["H", 0.8333, 0.0, 0.3319], ["H", 0.6667, 0.1667, 0.3319], ["H", 0.8333, 0.5, 0.3319], ["H", 0.0, 0.8333, 0.3319], ["H", 0.0, 0.3333, 0.3319], ["Si", 0.0013, 0.4983, 0.9995], ["Si", 0.1718, 0.8316, 0.9996], ["Si", 0.0001, 0.9991, 0.0013], ["Si", 0.1643, 0.3346, 0.0014], ["Si", 0.3315, 0.6661, 0.0016], ["Si", 0.3291, 0.1626, 0.001], ["Si", 0.4952, 0.4946, 0.0005], ["Si", 0.6632, 0.8294, 0.9968], ["Si", 0.5024, 0.0003, 0.9992], ["Si", 0.6618, 0.3326, 0.9996], ["Si", 0.8322, 0.671, 0.002], ["Si", 0.8401, 0.1666, 0.9988], ["C", 0.1659, 0.6652, 0.0139], ["C", 0.3352, 0.9996, 0.0134], ["C", 0.1652, 0.1676, 0.0138], ["C", 0.3322, 0.499, 0.0141], ["C", 0.5009, 0.833, 0.0127], ["C", 0.4971, 0.3296, 0.0135], ["C", 0.6632, 0.6655, 0.0128], ["C", 0.8301, 0.9953, 0.0125], ["C", 0.6706, 0.1693, 0.0115], ["C", 0.8312, 0.5004, 0.0126], ["C", 0.003, 0.8332, 0.0132], ["C", 0.9998, 0.3329, 0.0141], ["Si", 0.1664, 0.6665, 0.0536], ["Si", 0.3339, 0.9996, 0.0533], ["Si", 0.1662, 0.1671, 0.0538], ["Si", 0.3329, 0.4996, 0.0539], ["Si", 0.5008, 0.8335, 0.053], ["Si", 0.4996, 0.3324, 0.0536], ["Si", 0.6657, 0.6671, 0.0533], ["Si", 0.8319, 0.9986, 0.0529], ["Si", 0.6677, 0.1675, 0.0527], ["Si", 0.8328, 0.4997, 0.0533], ["Si", 0.0009, 0.8332, 0.0535], ["Si", 1.0, 0.3332, 0.0537], ["C", 0.1667, 0.5, 0.0667], ["C", 0.3333, 0.8333, 0.0667], ["C", 0.1667, 1.0, 0.0667], ["C", 0.3333, 0.3333, 0.0667], ["C", 0.5, 0.6667, 0.0667], ["C", 0.5, 0.1667, 0.0667], ["C", 0.6667, 0.5, 0.0667], ["C", 0.8333, 0.8333, 0.0667], ["C", 0.6667, 1.0, 0.0667], ["C", 0.8333, 0.3333, 0.0667], ["C", 0.0, 0.6667, 0.0667], ["C", 0.0, 0.1667, 0.0667], ["Si", 0.1667, 0.5, 0.1069], ["Si", 0.3333, 0.8333, 0.1069], ["Si", 0.1667, 1.0, 0.1069], ["Si", 0.3333, 0.3333, 0.1069], ["Si", 0.5, 0.6667, 0.1069], ["Si", 0.5, 0.1667, 0.1069], ["Si", 0.6667, 0.5, 0.1069], ["Si", 0.8333, 0.8333, 0.1069], ["Si", 0.6667, 1.0, 0.1069], ["Si", 0.8333, 0.3333, 0.1069], ["Si", 0.0, 0.6667, 0.1069], ["Si", 0.0, 0.1667, 0.1069], ["C", 0.1667, 0.6667, 0.1203], ["C", 0.3333, 0.0, 0.1203], ["C", 0.1667, 0.1667, 0.1203], ["C", 0.3333, 0.5, 0.1203], ["C", 0.5, 0.8333, 0.1203], ["C", 0.5, 0.3333, 0.1203], ["C", 0.6667, 0.6667, 0.1203], ["C", 0.8333, 0.0, 0.1203], ["C", 0.6667, 0.1667, 0.1203], ["C", 0.8333, 0.5, 0.1203], ["C", 0.0, 0.8333, 0.1203], ["C", 0.0, 0.3333, 0.1203], ["Si", 0.1667, 0.6667, 0.1604], ["Si", 0.3333, 0.0, 0.1604], ["Si", 0.1667, 0.1667, 0.1604], ["Si", 0.3333, 0.5, 0.1604], ["Si", 0.5, 0.8333, 0.1604], ["Si", 0.5, 0.3333, 0.1604], ["Si", 0.6667, 0.6667, 0.1604], ["Si", 0.8333, 0.0, 0.1604], ["Si", 0.6667, 0.1667, 0.1604], ["Si", 0.8333, 0.5, 0.1604], ["Si", 0.0, 0.8333, 0.1604], ["Si", 0.0, 0.3333, 0.1604], ["C", 1.0, 0.5, 0.1736], ["C", 0.1667, 0.8333, 0.1736], ["C", 0.0, 0.0, 0.1736], ["C", 0.1667, 0.3333, 0.1736], ["C", 0.3333, 0.6667, 0.1736], ["C", 0.3333, 0.1667, 0.1736], ["C", 0.5, 0.5, 0.1736], ["C", 0.6667, 0.8333, 0.1736], ["C", 0.5, 1.0, 0.1736], ["C", 0.6667, 0.3333, 0.1736], ["C", 0.8333, 0.6667, 0.1736], ["C", 0.8333, 0.1667, 0.1736], ["Si", 1.0, 0.5, 0.2138], ["Si", 0.1667, 0.8333, 0.2138], ["Si", 0.0, 0.0, 0.2138], ["Si", 0.1667, 0.3333, 0.2138], ["Si", 0.3333, 0.6667, 0.2138], ["Si", 0.3333, 0.1667, 0.2138], ["Si", 0.5, 0.5, 0.2138], ["Si", 0.6667, 0.8333, 0.2138], ["Si", 0.5, 1.0, 0.2138], ["Si", 0.6667, 0.3333, 0.2138], ["Si", 0.8333, 0.6667, 0.2138], ["Si", 0.8333, 0.1667, 0.2138], ["C", 0.1667, 0.6667, 0.2272], ["C", 0.3333, 0.0, 0.2272], ["C", 0.1667, 0.1667, 0.2272], ["C", 0.3333, 0.5, 0.2272], ["C", 0.5, 0.8333, 0.2272], ["C", 0.5, 0.3333, 0.2272], ["C", 0.6667, 0.6667, 0.2272], ["C", 0.8333, 0.0, 0.2272], ["C", 0.6667, 0.1667, 0.2272], ["C", 0.8333, 0.5, 0.2272], ["C", 0.0, 0.8333, 0.2272], ["C", 0.0, 0.3333, 0.2272], ["H", 0.1667, 0.6667, 0.2499], ["H", 0.3333, 0.0, 0.2499], ["H", 0.1667, 0.1667, 0.2499], ["H", 0.3333, 0.5, 0.2499], ["H", 0.5, 0.8333, 0.2499], ["H", 0.5, 0.3333, 0.2499], ["H", 0.6667, 0.6667, 0.2499], ["H", 0.8333, 0.0, 0.2499], ["H", 0.6667, 0.1667, 0.2499], ["H", 0.8333, 0.5, 0.2499], ["H", 0.0, 0.8333, 0.2499], ["H", 0.0, 0.3333, 0.2499], ["O", 0.6337, 0.5362, 0.7298], ["Ge", 0.7966, 0.4389, 0.7875], ["O", 0.6752, 0.3333, 0.7038], ["Al", 0.1631, 0.7954, 0.6532], ["N", 0.1866, 0.943, 0.917], ["N", 0.1552, 0.9784, 0.8891], ["Ge", 0.672, 0.5144, 0.6324], ["Al", 0.5196, 0.3752, 0.9389], ["N", 0.4062, 0.3538, 0.6926], ["Ge", 0.302, 0.1628, 0.6975], ["Ge", 0.9141, 0.836, 0.6421], ["N", 0.6551, 0.8209, 0.9586], ["Al", 0.834, 0.5122, 0.9545], ["Al", 0.306, 0.999, 0.7421], ["N", 0.9864, 0.4926, 0.9643], ["O", 0.6532, 0.805, 0.7145], ["O", 0.969, 0.3224, 0.9134], ["Al", 0.5881, 0.9405, 0.939], ["Ge", 0.7878, 0.22, 0.8935], ["Ge", 0.747, 0.9503, 0.8575], ["N", 0.3272, 0.1587, 0.6173], ["O", 0.658, 0.5478, 0.92], ["O", 0.7089, 0.078, 0.917], ["Al", 0.3396, 0.6788, 0.8986], ["O", 0.1742, 0.6564, 0.9129], ["Ge", 0.4391, 0.2676, 0.787], ["O", 0.6181, 0.7918, 0.8775], ["N", 0.9105, 0.786, 0.734], ["O", 0.6438, 0.8208, 0.6166], ["Ge", 0.338, 0.5102, 0.9508], ["O", 0.9788, 0.2069, 0.7712], ["Ge", 0.0144, 0.9437, 0.7131], ["O", 0.1834, 0.5007, 0.7742], ["Al", 0.7394, 0.1967, 0.6501], ["O", 0.8238, 0.6682, 0.9658], ["O", 0.0106, 0.9995, 0.6189], ["O", 0.6933, 0.5476, 0.6687], ["O", 0.1429, 0.6403, 0.6675], ["O", 0.3401, 0.6744, 0.862], ["O", 0.2677, 0.3079, 0.868], ["O", 0.4252, 0.8428, 0.919], ["O", 0.1792, 0.1235, 0.6692], ["O", 0.4095, 0.1167, 0.7696], ["O", 0.9146, 0.9591, 0.8588], ["O", 0.8871, 0.2629, 0.7166], ["Ge", 0.7189, 0.7165, 0.7392], ["Ge", 0.4689, 0.7359, 0.702], ["Al", 0.2553, 0.8288, 0.9312], ["O", 0.4256, 0.8643, 0.7089], ["O", 0.7292, 0.3412, 0.8853], ["O", 0.8693, 0.1654, 0.9652], ["Ge", 0.8258, 0.3766, 0.7245], ["O", 0.6575, 0.3612, 0.9633], ["Al", 0.1779, 0.1705, 0.634], ["O", 0.3187, 0.1596, 0.9661], ["N", 0.6335, 0.8657, 0.8256], ["O", 0.6709, 0.3622, 0.6163], ["O", 0.0301, 0.4991, 0.617], ["O", 0.9058, 0.3902, 0.8075], ["O", 0.3425, 0.6656, 0.6163], ["N", 0.5079, 0.5123, 0.6193], ["Al", 0.7761, 0.5236, 0.8925], ["Ge", 0.7335, 0.7292, 0.9385], ["O", 0.1897, 0.8187, 0.7517], ["O", 0.8747, 0.3613, 0.6633], ["Ge", 0.0072, 0.6965, 0.7487], ["O", 0.0317, 0.8356, 0.6684], ["N", 0.6505, 0.7227, 0.7748], ["O", 0.4955, 0.9997, 0.6141], ["O", 0.3384, 0.5291, 0.9149], ["Al", 0.2728, 0.4179, 0.6946], ["O", 0.7889, 0.1317, 0.8622], ["Ge", 0.0532, 0.467, 0.6535], ["O", 0.3635, 0.573, 0.7204], ["Ge", 0.5601, 0.5528, 0.7945], ["N", 0.9251, 0.0446, 0.711], ["N", 0.1859, 0.0599, 0.7269], ["O", 0.1594, 0.3972, 0.6673], ["Ge", 0.4993, 0.7057, 0.8461], ["N", 0.4748, 0.4789, 0.9643], ["O", 0.3353, 0.9445, 0.6617], ["Al", 0.9904, 0.2068, 0.7339], ["N", 0.6681, 0.0366, 0.6748], ["O", 0.5604, 0.182, 0.6582], ["O", 0.5139, 0.0002, 0.9652], ["O", 0.8645, 0.6759, 0.8714], ["O", 0.0104, 0.0019, 0.9666], ["Ge", 0.1623, 0.0462, 0.9445], ["N", 0.4552, 0.5416, 0.8263], ["Ge", 0.0424, 0.3582, 0.7934], ["Ge", 0.5965, 0.4382, 0.6977], ["O", 0.3235, 0.6517, 0.9667], ["O", 0.4633, 0.6557, 0.669], ["O", 0.81, 0.1704, 0.6181], ["O", 0.8685, 0.8502, 0.9161], ["O", 0.1582, 0.3011, 0.6159], ["O", 0.3172, 0.2275, 0.8148], ["O", 0.7462, 0.3258, 0.7583], ["O", 0.4185, 0.093, 0.7103], ["Ge", 0.4174, 0.0792, 0.6344], ["O", 0.4118, 0.2609, 0.9133], ["O", 0.1762, 0.3244, 0.7265], ["O", 0.1648, 0.3505, 0.9647], ["O", 0.1882, 0.8374, 0.9653], ["N", 0.62, 0.4169, 0.7985], ["O", 0.4069, 0.4183, 0.771], ["Ge", 0.2894, 0.3575, 0.8333], ["O", 0.9085, 0.6256, 0.7804], ["O", 0.1227, 0.1674, 0.923], ["N", 0.8338, 0.6779, 0.619], ["O", 0.7955, 0.8581, 0.6636], ["O", 0.1622, 0.8295, 0.6169], ["O", 0.8937, 0.5457, 0.9197], ["Al", 0.2529, 0.1872, 0.8932], ["Ge", 0.7757, 0.9726, 0.688], ["Al", 0.4966, 0.023, 0.686], ["O", 0.1218, 0.3382, 0.8243], ["Al", 0.009, 0.2224, 0.9406], ["O", 0.9738, 0.5544, 0.7257], ["Ge", 0.6859, 0.9105, 0.7878], ["Al", 0.2836, 0.4589, 0.7515], ["Ge", 0.9582, 0.858, 0.8826], ["Ge", 0.4925, 0.6678, 0.6321], ["Al", 0.0288, 0.5033, 0.9266]]}, "definitions": "The barrier for holes is the channel's valence edge less the insulator's, and that for electrons is the insulator's conduction edge less the channel's. By our own rule, the glass's valence edge passes over one filled level for every 20 anions, which in oxides usually puts it 0.2 to 0.7 eV under the highest, and with nitrogen can put it further. Its conduction edge passes over up to as many empty levels that are spread over fewer than ten atoms.", "run_times": ["r²SCAN and HSE06 on the channel's crystal (8 atoms): 8 s on 16 vCPUs (Intel Xeon).", "melt, quench and vibrations of the glass with PET-MAD, 6 runs (119 atoms): 2,184 to 2,567 s each on 4 vCPUs (AMD EPYC).", "r²SCAN relaxation of the glass in the DFT code, 6 runs (119 atoms): 237 to 521 s each on 16 vCPUs (Intel Xeon).", "levels of the glass in the DFT code, once with HSE06 and twice with dielectric-dependent PBE0, 6 runs (119 atoms): 256 to 928 s each on 16 vCPUs (AMD EPYC, Intel Xeon).", "melt and quench of the insulator on the channel with PET-MAD, 10 runs (292 atoms): 1,100 to 2,291 s each on 16 vCPUs (AMD EPYC).", "r²SCAN relaxation of the stack in the DFT code, 10 runs (388 atoms): 215 to 598 s each on 16 vCPUs (AMD EPYC, Intel Xeon)."]}